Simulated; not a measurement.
{"formula": "La3Co4P4", "space_group": "Immm", "property": "Bader charges", "method": {"name": "r²SCAN, with Bader's analysis of the density", "program": "our DFT code", "known_error": "In our tests on over 100 crystals, our DFT code's and VASP's mean charges of an element differed by 0.01 e in the median, and by about 0.3 e at most, in perchlorates, where our DFT code's match a calculation with all the electrons."}, "notes": ["Sites are numbered by element in the order of the structure's list, and are given only where an element's atoms differ by 0.05 e or more.", "A Bader charge is not an oxidation state: in a salt it's usually smaller, and in an alloy it also counts how the atoms share the space.", "Our own script averages the atoms' charges, and gives any maximum of the density on a bond between two like atoms of a non-metal or metalloid to those atoms.", "Electrons between the atoms, as in an electride, count as an atom's unless the density has a maximum there.", "The remaining notes are on the crystal's structure and ground state.", "r²SCAN puts the magnetic metals Cr, Fe and Co too low in energy beside many of their compounds, so one that has been made can seem unstable, most of all where that element is among its competing phases.", "r²SCAN can give a metal moments that are too large, or that the real one lacks, and can choose the wrong order."], "caution": "The crystal's structure or ground state is in some doubt; see the notes after the results.", "structure": {"cell": {"a": 3.975, "b": 4.093, "c": 23.142}, "sites": [["La", "2a", 0, 0, 0], ["La", "4j", 0.5, 0, 0.1497], ["Co", "4i", 0, 0, 0.2488], ["Co", "4j", 0.5, 0, 0.4014], ["P", "4i", 0, 0, 0.4447], ["P", "4j", 0.5, 0, 0.3003]], "relaxed_in": "r²SCAN", "starting_structure": "a calculated one from the Open Quantum Materials Database"}, "values": {"mean_charges_e": {"La": 1.5, "Co": -0.12, "P": -1.01}, "charges_of_unlike_sites_e": {"Co1": 0.06, "Co2": -0.3, "P1": -1.07, "P2": -0.95}, "mean_basin_volumes_Å3": {"La": 19.9, "Co": 13.4, "P": 18.7}}, "ground_state": {"method": "r²SCAN", "program": "our DFT code", "energy_above_hull_meV_per_atom": 147, "magnetic_order": "antiferromagnetic", "kind_of_order_is_decided_in_this_method": false}, "notes_on_the_results": {"notes": ["The remaining notes are on the crystal's structure and ground state.", "The magnetic order is undecided, since the lowest states are too close to rank with confidence."]}, "run_times": {"this_property": ["Our DFT code, r²SCAN single point with Bader charges (22 atoms, 400 k-points, spin-polarised): 2.7 min on 16 vCPUs (Intel Xeon)."]}}